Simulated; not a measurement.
{"formula": "Pb2CoWO6", "space_group": "C2/m", "property": "dielectric response", "method": {"name": "r²SCAN+U (U = 2.3 eV on Co and 3 eV on W) finite displacements for the vibrations and the Born charges, by forces and Berry phases, and HSE06 perturbation theory for the electronic permittivity, at 0 K, in its magnetic order", "program": "dft", "known_error": "In our tests of this method on magnetic insulators in which HSE06 gave a value, most of them with a U, the electronic permittivity was typically 5% from the measured one (12 crystals, whose mean errors reached 10%), and the static one typically 7% (15, many measured at room temperature, whose mean errors reached 21%)."}, "notes": ["The indices and the reflectance, at normal incidence, hold well below the gap and above the vibrations, and the polarisability is by Clausius and Mossotti's relation. A single permittivity is a mean over directions, and the single index and the reflectance follow from the mean electronic permittivity. The principal indices are listed lowest first, and the birefringence is their spread.", "Tensors have x along a and y in the plane of a and b, and a Born tensor is that of the atom at its site's listed position, with a row for each direction of the field. An element's sites are numbered in the structure's order.", "The listed frequencies are harmonic, at Γ and transverse, with each degenerate set given once. Stability away from Γ wasn't calculated.", "The values leave out spin–orbit coupling.", "The remaining notes are on the crystal's structure and ground state.", "In our tests on oxides, the gap in r²SCAN with a U missed measured ones by 0.5 eV on average, and was about as often too wide as too narrow.", "r²SCAN+U can choose the wrong magnetic order, or give one to a crystal that really has none."], "caution": "Some of these results are doubtful; see the notes after them.", "structure": {"cell": {"a": 9.746, "b": 5.647, "c": 5.71, "beta": 125.49}, "sites": [["Pb", "4i", 0.25, 0, 0.7391], ["Co", "2a", 0, 0, 0], ["W", "2d", 0, 0.5, 0.5], ["O", "4i", 0.2623, 0, 0.2042], ["O", "8j", 0.034, 0.2596, 0.2976]], "relaxed_in": "r²SCAN+U (U = 2.3 eV on Co and 3 eV on W)", "starting_structure": "a calculated one from the Materials Project"}, "values": {"static_permittivity": null, "electronic_permittivity": 6.0, "ionic_permittivity": null, "refractive_index": 2.45, "principal_refractive_indices": [2.422, 2.438, 2.488], "birefringence": 0.066, "reflectance_below_the_gap": 0.177, "electronic_polarisability_Å3_per_formula_unit": 19.1, "static_permittivity_tensor": null, "electronic_permittivity_tensor": [[6.18, 0, -0.05], [0, 5.94, 0], [-0.05, 0, 5.87]], "born_charges_e": [{"site": "Pb", "mean": 3.72, "tensor": [[3.72, 0, 0.02], [0, 3.78, 0], [-0.36, 0, 3.65]]}, {"site": "Co", "mean": 2.86, "tensor": [[2.91, 0, -0.11], [0, 2.76, 0], [0.12, 0, 2.92]]}, {"site": "W", "mean": 7.46, "tensor": [[7.97, 0, -0.93], [0, 7.3, 0], [0.9, 0, 7.12]]}, {"site": "O1", "mean": -2.93, "tensor": [[-3.12, 0, -0.91], [0, -2.07, 0], [-1.12, 0, -3.61]]}, {"site": "O2", "mean": -2.97, "tensor": [[-3.02, 0.91, 0.7], [0.75, -3.37, -0.52], [0.49, -0.53, -2.53]]}], "infrared_active_frequencies_cm-1": [22, 63, 71, 186, 208, 221, 228, 235, 263, 272, 274, 299, 550, 565, 570], "permittivity_that_each_adds": null, "other_optical_frequencies_cm-1": [53, 72, 74, 84, 102, 191, 372, 378, 394, 549, 562, 813], "highest_polar_longitudinal_frequency_cm-1": 694}, "ground_state": {"method": "r²SCAN+U", "program": "dft", "energy_above_hull_meV_per_atom": 19, "magnetic_order": "antiferromagnetic"}, "notes_on_the_results": {"notes": ["Those differ slightly, which adds to the error of any difference between the runs, and can by itself fail a check.", "Perturbation theory here doesn't take r²SCAN with spin, so the electronic permittivity is HSE06's, on the same structure. The field's k-mesh was a little too coarse. So HSE06's response is corrected by half of the change that PBEsol+U shows from that mesh to a converged one, since HSE06's electronic permittivity changed by about that share in our tests. Uncorrected, the mean electronic permittivity is 5.92.", "The static permittivity is too unsure to count as a result. A polar vibration, at 22 cm⁻¹, is too near zero to tell whether the crystal would distort, since for such a vibration a real frequency under 26 cm⁻¹ can't be told from an imaginary one. As calculated, the static permittivity would be 674 along b, and from 59.7 to 119 in the plane of a and c, with a mean of 284. The polar vibrations' mean frequency, weighted by what each adds and taken over inverse squares, is only roughly 25 cm⁻¹.", "The lowest optical vibration's kinetic energy is 42% Pb, 34% O and 20% W, and the highest one's 100% O.", "The structure's symmetry forbids piezoelectricity.", "For comparison, the crystal was relaxed again and calculated wholly in PBEsol, with a U of 3.32 eV on Co and 6.2 eV on W. Its volume there is 1.4% smaller. Its gap on the k-mesh is then 1.99 eV. That gives a mean electronic permittivity of 7.18 and a static one of 123, with the lowest vibration at 38 cm⁻¹. That relaxation, and any run in PBEsol with phonons or Berry phases, count in this record's times, but not in its values."]}, "run_times": {"this_property": ["r²SCAN+U finite-difference Γ-point phonons with their ground state (20 atoms, 64 k-points, spin-polarised): 12 min on 16 vCPUs (AMD EPYC).", "r²SCAN+U single point with Berry-phase polarisation, 10 runs (20 atoms, 75 k-points, spin-polarised): 20 s to 2.8 min each on 4 vCPUs, summing to 16 min.", "r²SCAN+U single point with Berry-phase polarisation, 7 runs (20 atoms, 75 k-points, spin-polarised): 15 to 44 s each on 16 vCPUs, summing to 3.9 min.", "r²SCAN+U single point with Berry-phase polarisation, 2 runs (20 atoms, 75 k-points, spin-polarised): 4 s each on one H100 GPU.", "HSE06 single point (20 atoms, 24 k-points, spin-polarised): 5.8 min on 16 vCPUs (AMD EPYC).", "HSE06 DFPT permittivity and Born charges with their ground state (20 atoms, 24 k-points, spin-polarised): 29 min on 32 vCPUs (AMD EPYC).", "PBEsol+U single point, 7 runs (20 atoms, spin-polarised): from 9 s (24 k-points, light settings) to 39 s (192 k-points) on 4 vCPUs, summing to 2.1 min.", "PBEsol+U single point (20 atoms, 192 k-points, spin-polarised): 19 s on 16 vCPUs (AMD EPYC).", "PBEsol+U search for the lowest filling of the orbitals, 3 runs (20 atoms, 15 k-points, spin-polarised, light settings): 7 s to 2.5 min each on 4 vCPUs (AMD EPYC), summing to 2.8 min.", "PBEsol+U single point with band energies (20 atoms, 192 k-points, bands at 88 k-points, spin-polarised): 4 s on one H100 GPU.", "PBEsol+U single point with band energies, 2 runs (20 atoms, 192 k-points, spin-polarised): 39 s (bands at 27 k-points) and 41 s (bands at 15 k-points) on 4 vCPUs.", "PBEsol+U single point with band energies, 2 runs (20 atoms, 192 k-points, spin-polarised): 21 s (bands at 27 k-points) and 31 s (bands at 88 k-points) on 16 vCPUs (AMD EPYC).", "PBEsol+U DFPT permittivity and Born charges with their ground state (20 atoms, 24 k-points, spin-polarised): 13 min on 4 vCPUs (Intel Xeon 6975P-C).", "PBEsol+U DFPT permittivity and Born charges with their ground state (20 atoms, 64 k-points, further k-points of its own for the field's response, spin-polarised): 97 s on 16 vCPUs (AMD EPYC).", "PBEsol+U relaxation (20 atoms, 32 k-points, spin-polarised, 6 steps): 20 s on 16 vCPUs (Intel Xeon).", "PBEsol+U DFPT Γ-point phonons, permittivity and Born charges with their ground state (20 atoms, 64 k-points, 256-point k-mesh for the field's response in a reduced basis, spin-polarised): 13 min on 32 vCPUs (AMD EPYC).", "Together these used 32 vCPU-hours and 12 s of an H100."]}}